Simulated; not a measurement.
{"formula": "Li3TbDy2S6", "space_group": "C2/m", "property": "effective masses", "method": {"name": "r²SCAN without spin–orbit coupling or phonons, as the bare bands' conductivity masses, averaged over each edge's carriers at 300 K", "program": "Our DFT code and BoltzTraP2 26.3.1", "known_error": "We have no test with 4f electrons in the core, and in our tests against HSE06 with spin–orbit coupling, r²SCAN's mean masses were 8% off for the electrons of 12 semiconductors and 13% off for the holes of nine, which were mostly too light."}, "notes": ["A carrier's mass is the harmonic mean over directions.", "The distance to the next band is the least at one k-point, among the states within 0.1 eV of the edge.", "Real 4f levels, which are left out, can lie within the gap, and then take the place of a band edge.", "Coordinates of k are in the reciprocal axes of the conventional cell.", "The remaining notes are on the crystal's structure and ground state.", "Tb and Dy are calculated as trivalent, with their 4f electrons held in the core, so those moments and levels are left out. Their PAW files are pslibrary's, regenerated with an added f projector that was set by agreement with VASP.", "The gap in r²SCAN is usually too narrow, but the 4f levels that are left out, above all Pr's and Tb's, can really lie inside a wide gap, and make the real one narrower still."], "structure": {"cell": {"a": 6.773, "b": 11.731, "c": 6.572, "beta": 110.09}, "sites": [["Li", "2a", 0, 0, 0], ["Li", "4g", 0, 0.3326, 0], ["Tb", "2d", 0, 0.5, 0.5], ["Dy", "4h", 0, 0.1666, 0.5], ["S", "4i", 0.2487, 0, 0.75], ["S", "8j", 0.2494, 0.1673, 0.2503]], "relaxed_in": "r²SCAN", "starting_structure": "a calculated one from the Alexandria database"}, "values": {"electron_mass_mₑ": 0.47, "electron_masses_by_direction_mₑ": {"along b": 0.44, "along a": 0.44, "normal to the ab plane": 0.55}, "electron_density_of_states_mass_mₑ": 1.2, "effective_density_of_conduction_states_at_300_K_per_cm3": 3.2e+19, "conduction_bottom_at": "zone-boundary point k = (0, 1, 0)", "distance_to_the_next_conduction_band_eV": 0.63, "hole_mass_mₑ": 0.96, "hole_masses_by_direction_mₑ": {"normal to the ab plane": 0.45, "along a": 2.2, "along b": 2.2}, "hole_density_of_states_mass_mₑ": 2.7, "effective_density_of_valence_states_at_300_K_per_cm3": 1.1e+20, "valence_top_at": "near k = (0, 0.22, 0)", "distance_to_the_next_valence_band_eV": 0.07}, "ground_state": {"method": "r²SCAN", "program": "our DFT code", "energy_above_hull_meV_per_atom": 0, "magnetic_order_without_4f_moments": "none"}, "run_times": {"this_property": ["Our DFT code, r²SCAN single point with band energies, 5 runs (12 atoms, 36 k-points): from 5 s (bands at 260 k-points) to 23 s (bands at 320 k-points) on 16 vCPUs, summing to 78 s.", "Our DFT code, r²SCAN single point with band energies (12 atoms, 36 k-points, bands at 1 k-point): 10 s on 4 vCPUs (Intel Xeon).", "BoltzTraP2, band interpolation and Boltzmann transport (12 atoms, 6 bands, 595 irreducible k-points): 8 s on 4 vCPUs (Intel Xeon).", "Together these used 22 vCPU-minutes."]}}